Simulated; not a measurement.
{"formula": "In4AsP3", "space_group": "P-43m", "property": "phonon spectrum", "method": {"name": "harmonic phonons by finite displacements in r²SCAN+rVV10", "program": "The DFT code for the forces and phonopy 4.13 for the interpolation, with our own scripts for the force constants and sums", "known_error": "In our tests of r²SCAN on insulators without moments, the highest optical frequency at Γ, without any longitudinal shift, was typically 1.3% from the measured one (91 crystals) and the entropy at 298 K 1.2% (62), with nine in ten within about 6 and 4%, but one soft polar mode was 30% too low."}, "notes": ["The force constants are from frozen waves at 5 distinct wavevectors, on a superlattice that is at least 16 Å across.", "The LO–TO splitting is from Born charges and ε∞ found by perturbation theory with r²SCAN.", "The optical frequencies at Γ are without the shift of the longitudinal modes.", "The sums over the modes are given whether or not the crystal survives to each temperature, and leave out anharmonicity and thermal expansion.", "An instability between the calculated wavevectors could be missed, as could a weak one to a uniform strain.", "The Debye temperature is that of a Debye spectrum with the same mean frequency, and can lie far from the usual one, which rests on the sound waves.", "The dispersion's lines are in the reciprocal axes of the conventional cell, and run from Γ up to the wave that doubles the primitive cell. A point with * is interpolated, which is least sure for the lowest branches, and can make a real mode imaginary. At ζ = 0 the longitudinal modes have their shift for that direction."], "caution": "The crystal's structure or ground state is in some doubt; see the notes after the results.", "values": {"has_imaginary_modes": false, "highest_frequency_cm-1": 338, "optical_frequencies_at_gamma_cm-1": [61, 61, 61, 65, 65, 65, 176, 176, 179, 222, 222, 222, 301, 301, 301, 313, 313, 313, 320, 320, 320], "highest_longitudinal_frequency_at_gamma_cm-1": 333, "frequencies_at_zone_boundary_cm-1": {"R": [48, 48, 48, 52, 52, 52, 52, 52, 162, 162, 162, 165, 223, 223, 223, 304, 304, 304, 305, 305, 318, 318, 318, 331], "X": [54, 54, 59, 59, 76, 76, 89, 94, 114, 119, 155, 156, 218, 218, 232, 299, 299, 307, 307, 317, 328, 331, 333, 333], "M": [57, 57, 60, 61, 81, 84, 84, 86, 135, 136, 136, 141, 222, 223, 223, 303, 303, 304, 305, 305, 328, 328, 331, 338]}, "dispersion_cm-1": {"(ζ, 0, 0)": {"ζ = 0": [0, 0, 0, 61, 61, 61, 65, 65, 65, 176, 176, 179, 222, 222, 227, 301, 301, 313, 313, 313, 320, 320, 320, 333], "ζ = 1/8*": [18, 18, 32, 62, 62, 65, 66, 66, 69, 171, 174, 175, 221, 221, 228, 301, 301, 311, 311, 314, 321, 323, 323, 333], "ζ = 1/4*": [34, 34, 62, 63, 63, 70, 70, 75, 79, 158, 167, 168, 220, 220, 230, 300, 300, 308, 308, 315, 324, 328, 328, 332], "ζ = 3/8*": [47, 47, 62, 62, 74, 74, 83, 90, 92, 139, 159, 160, 218, 218, 232, 299, 299, 307, 307, 316, 327, 331, 331, 331], "ζ = 1/2": [54, 54, 59, 59, 76, 76, 89, 94, 114, 119, 155, 156, 218, 218, 232, 299, 299, 307, 307, 317, 328, 331, 333, 333]}, "(ζ, ζ, 0)": {"ζ = 0": [0, 0, 0, 61, 61, 61, 65, 65, 65, 176, 176, 179, 222, 222, 227, 301, 301, 313, 313, 313, 320, 320, 320, 333], "ζ = 1/8*": [18, 28, 47, 63, 63, 66, 67, 68, 73, 169, 170, 172, 221, 222, 228, 301, 301, 310, 310, 313, 323, 324, 324, 334], "ζ = 1/4*": [34, 53, 65, 67, 70, 75, 77, 84, 89, 152, 153, 161, 220, 222, 227, 301, 303, 306, 307, 311, 325, 327, 328, 336], "ζ = 3/8*": [48, 63, 64, 68, 74, 80, 82, 88, 117, 139, 140, 151, 221, 223, 225, 302, 303, 306, 306, 308, 325, 327, 332, 338], "ζ = 1/2": [57, 57, 60, 61, 81, 84, 84, 86, 135, 136, 136, 141, 222, 223, 223, 303, 303, 304, 305, 305, 328, 328, 331, 338]}, "(ζ, ζ, ζ)": {"ζ = 0": [0, 0, 0, 61, 61, 61, 65, 65, 65, 176, 176, 179, 222, 222, 227, 301, 301, 313, 313, 313, 320, 320, 320, 333], "ζ = 1/8*": [24, 24, 61, 63, 63, 66, 71, 74, 74, 167, 167, 168, 221, 221, 227, 301, 301, 309, 309, 312, 321, 326, 326, 334], "ζ = 1/4": [42, 42, 61, 61, 63, 80, 84, 84, 113, 151, 151, 153, 221, 221, 226, 302, 302, 307, 307, 309, 321, 329, 329, 336], "ζ = 3/8*": [49, 49, 55, 55, 56, 65, 69, 69, 148, 155, 155, 158, 222, 222, 224, 303, 303, 305, 305, 306, 319, 324, 324, 333], "ζ = 1/2": [48, 48, 48, 52, 52, 52, 52, 52, 162, 162, 162, 165, 223, 223, 223, 304, 304, 304, 305, 305, 318, 318, 318, 331]}}, "density_of_states": {"bin_width_cm-1": 20, "percent_of_modes": [0, 1, 9, 18, 6, 1, 3, 10, 2, 0, 2, 11, 0, 0, 1, 20, 16]}, "mean_frequency_cm-1": 192, "mean_frequency_by_element_cm-1": {"In": 122, "As": 180, "P": 289}, "debye_temperature_of_the_mean_frequency_K": 368, "widest_gap_cm-1": 67, "branch_groups": [{"branches": 12, "range_cm-1": [0, 179], "kinetic_energy_percent": {"In": 84}}, {"branches": 3, "range_cm-1": [218, 232], "kinetic_energy_percent": {"As": 70, "In": 28}}, {"branches": 9, "range_cm-1": [299, 338], "kinetic_energy_percent": {"P": 88, "In": 11}}], "zero_point_energy_meV_per_atom": 35.6, "vibrational_free_energy_meV_per_atom": {"50 K": 35, "100 K": 30, "200 K": 11, "298 K": -19, "600 K": -152, "1000 K": -387}, "vibrational_entropy_J_per_K_mol_atoms": {"50 K": 4.9, "100 K": 12.4, "200 K": 24.6, "298 K": 33.4, "600 K": 50.0, "1000 K": 62.5}, "isochoric_heat_capacity_J_per_K_mol_atoms": {"50 K": 7.8, "100 K": 14.2, "200 K": 20.7, "298 K": 22.8, "600 K": 24.4, "1000 K": 24.7}, "isochoric_specific_heat_at_298_K_J_per_g_K": 0.291, "mean_on_site_force_constant_N_per_m": {"In": 141, "As": 166, "P": 163}, "rms_displacement_along_one_axis_at_298_K_Å": {"In": 0.105, "As": 0.099, "P": 0.098}, "rms_displacement_along_one_axis_at_0_K_Å": {"In": 0.041, "As": 0.042, "P": 0.05}}, "structure": {"cell": {"a": 5.934}, "sites": [["In", "4e", 0.2539, 0.2539, 0.2539], ["As", "1a", 0, 0, 0], ["P", "3c", 0, 0.5, 0.5]], "relaxed_in": "r²SCAN+rVV10", "starting_structure": "an ordered model of a disordered alloy, made by putting other elements into a structure from the Materials Project or the Crystallography Open Database and relaxing it with the learned potential PET-OMat"}, "ground_state": {"method": "r²SCAN+rVV10", "program": "dft", "energy_above_hull_meV_per_atom": 4, "magnetic_order": "none"}, "notes_on_the_results": {"notes": ["The zone's boundary is listed only where a wave doubles the cell. The softest mode there has 69% of its kinetic energy on In and 27% on As. As moves furthest.", "The remaining notes are on the crystal's structure and ground state.", "At its size, the gap in r²SCAN+rVV10 is typically 20 to 40% too narrow, by our tests, and can be under half the real one."]}, "run_times": {"this_property": ["r²SCAN+rVV10 single point (8 atoms, 256 k-points): 13 s on 4 vCPUs (Intel Xeon).", "r²SCAN+rVV10 single point, 20 runs: from 10 s (8 atoms, 256 k-points) to 58 s (32 atoms, 64 k-points) on 16 vCPUs (AMD EPYC), summing to 10 min.", "r²SCAN DFPT permittivity and Born charges with their ground state (8 atoms, 108 k-points, further k-points of its own for the field's response): 52 s on 4 vCPUs (AMD EPYC).", "phonopy, phonon spectrum and thermal properties from given force constants (8 atoms): 2 s on 4 vCPUs (AMD EPYC).", "phonopy, phonon density of states from given force constants (8 atoms): 2 s on 4 vCPUs (AMD EPYC).", "phonopy, phonon dispersion from given force constants (8 atoms): 1 s on 4 vCPUs (AMD EPYC).", "Together these used 2.9 vCPU-hours."]}}